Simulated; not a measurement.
{"formula": "C10H4Br4N2", "space_group": "Cc", "property": "spin–orbit splittings at the band edges", "method": {"name": "r²SCAN with spin–orbit coupling", "program": "dft", "known_error": "In our tests on 11 semiconductors with no atom heavier than tellurium, r²SCAN's split-off energies were typically 5% under the measured ones (in Carrier and Wei, arXiv:cond-mat/0403409), while its gaps are usually too narrow, and its spin splittings have had only one test against measurement (Sakano et al., arXiv:1205.3005)."}, "notes": ["The bands, and so the gap, were made self-consistent with spin–orbit coupling, with no atom moved.", "Coordinates of k are in the reciprocal axes of the conventional cell.", "The remaining notes are on the crystal's structure and ground state.", "In a crystal of molecules, the gap in r²SCAN+rVV10 was typically 35 to 45% narrower than by G₀W₀ in our tests."], "values": {"r²SCAN_gap_without_the_coupling_eV": 3.41, "r²SCAN_gap_with_the_coupling_eV": 3.39, "valence_top_at": "near k = (0.32, 0.01, −0.6)", "conduction_bottom_at": "zone-boundary point k = (0, 1, 0)", "valence_spin_splitting_meV": 12, "conduction_spin_splitting_meV": 0, "conduction_spin_splitting_coefficient_α_eV_Å": "under 0.05"}, "structure": {"cell": {"a": 7.974, "b": 20.339, "c": 8.208, "beta": 116.44}, "sites": [["C", "4a", 0, 0.0086, 0], ["C", "4a", 0.0271, 0.0761, 0.0345], ["C", "4a", 0.1874, 0.0937, 0.1916], ["C", "4a", 0.2186, 0.3125, 0.1539], ["C", "4a", 0.2257, 0.275, 0.4142], ["C", "4a", 0.2637, 0.0185, 0.7509], ["C", "4a", 0.3097, 0.0465, 0.303], ["C", "4a", 0.3393, 0.3259, 0.5164], ["C", "4a", 0.3356, 0.3651, 0.2381], ["C", "4a", 0.3967, 0.3719, 0.4255], ["H", "4a", 0.2155, 0.1455, 0.2244], ["H", "4a", 0.384, 0.3291, 0.6614], ["H", "4a", 0.3809, 0.3982, 0.1624], ["H", "4a", 0.4346, 0.0595, 0.4244], ["N", "4a", 0.1136, 0.0373, 0.6049], ["N", "4a", 0.1647, 0.268, 0.2375], ["Br", "4a", 0.1304, 0.2989, 0.8991], ["Br", "4a", 0.1583, 0.2074, 0.5336], ["Br", "4a", 0.2821, 0.4761, 0.7984], ["Br", "4a", 0.4229, 0.0871, 0.8956]], "relaxed_in": "r²SCAN+rVV10", "starting_structure": "a measured one from the Crystallography Open Database"}, "ground_state": {"method": "r²SCAN+rVV10", "program": "dft", "energy_above_hull_meV_per_atom": 294, "magnetic_order": "none"}, "notes_on_the_results": {"notes": ["Without the coupling, neither edge is a threefold level that lies clear of the other bands, so no split-off energy is given.", "Spins at the valence edge: the band's two branches lie 12 meV apart, with their spins along [0 1 0]. The edge is a valley away from the k-points at which time reversal makes them meet, so it has no linear coefficient.", "Spins at the conduction edge: the band's two branches lie within 1 meV of each other. Near the zone-boundary point k = (0, 1, 0) they have no splitting that is linear in k, or one with a coefficient under 0.05 eV Å. The fit gives about 0.013, which is too small to be resolved here."]}, "run_times": {"this_property": ["r²SCAN single point (40 atoms, 20 k-points): 36 s on 4 vCPUs (Intel Xeon).", "r²SCAN single point (40 atoms, 75 k-points): 29 s on 16 vCPUs (Intel Xeon).", "r²SCAN single point with band energies, 2 runs (40 atoms, 20 k-points): 12 s (bands at 57 k-points) and 21 s (bands at 27 k-points) on 16 vCPUs.", "r²SCAN+SOC single point with band energies (40 atoms, 20 k-points, with a search for the band edges over many further k-points): 5.0 min on 16 vCPUs (Intel Xeon).", "Together these used 99 vCPU-minutes."]}}